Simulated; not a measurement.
{"formula": "TaNb4Cu4Si4", "space_group": "I4/m", "property": "orbital make-up of the electronic states", "method": {"name": "r²SCAN, with Löwdin's projections of the states", "program": "our DFT code", "known_error": "In our tests on 61 crystals, our DFT code and VASP agreed within 0.05 eV on a centre and 1 point on a share nine times in ten, but another choice of orbitals often changes a share by 10 to 60% of itself, and typically moves a centre by 0.1 eV, or by 0.3 for an early metal's d and 0.7 for a metal's p."}, "notes": ["Our DFT code projects the states on free atoms' orbitals, made orthogonal by Löwdin's method, and our own script averages over energy, so counts and shares are approximate.", "A shell's centre is the mean energy of the middle 80% of its filled states, over all its element's atoms, and its marks are the means around their 10% and 90% points. Its count includes its share of the bonds, so a formally empty shell has one too.", "Energies are from the Fermi level, and states are counted down to −12 eV, or −17 for Ta 5d, Nb 4d and Si 3p. A shell may have gaps between its marks, so its centre is a mean and needn't be a level. Weight in a distant band can pull a mark far out, and the centre too.", "Densities of states are of both spins, and are converged to about 5%, except beside narrow peaks and in dips. Those at the Fermi level are averaged over about 0.1 eV, so beside a steep edge they take in its tail.", "The rest of the states lies in shells that aren't named, such as most elements' outer s, or in no orbital, as between the atoms. Most metals' empty p shells aren't projected on, so their neighbours' counts and shares take in part of that weight.", "These states are calculated without spin–orbit coupling, which would split Ta 5d."], "structure": {"cell": {"a": 10.164, "c": 3.592}, "sites": [["Ta", "2a", 0, 0, 0], ["Nb", "8h", 0.3046, 0.3705, 0], ["Cu", "8h", 0.1036, 0.581, 0], ["Si", "8h", 0.0585, 0.2534, 0]], "relaxed_in": "r²SCAN", "starting_structure": "a calculated one, made by putting other elements into a structure from the Materials Project or the Crystallography Open Database and relaxing it with the learned potential PET-OMat"}, "values": {"filled_shells": {"Ta 5d": {"electrons_per_atom": 4.0, "centre_eV": -2.43, "lower_mark_eV": -5.7, "upper_mark_eV": -0.8}, "Nb 4d": {"electrons_per_atom": 4.5, "centre_eV": -2.52, "lower_mark_eV": -6.2, "upper_mark_eV": -0.6}, "Cu 3d": {"electrons_per_atom": 9.7, "centre_eV": -3.8, "lower_mark_eV": -5.1, "upper_mark_eV": -2.3}, "Si 3p": {"electrons_per_atom": 3.1, "centre_eV": -3.9, "lower_mark_eV": -6.3, "upper_mark_eV": -1.4}}, "states_at_the_fermi_level_per_eV_per_atom": 0.27, "mean_states_per_eV_per_atom_in_ranges_from_the_fermi_level": {"−1.5 to 0 eV": 0.53, "−0.3 to 0 eV": 0.29, "0 to 0.3 eV": 0.26, "0 to 1.5 eV": 0.36}, "shares_at_the_fermi_level_percent": {"Nb 4d": 64, "Si 3p": 11, "Cu 3d": 9, "Ta 5d": 8, "the rest": 8}, "states_at_the_fermi_level_per_eV_per_atom_of_its_element": {"Ta 5d": 0.29, "Nb 4d": 0.57, "Cu 3d": 0.078, "Si 3p": 0.095}}, "ground_state": {"method": "r²SCAN", "program": "our DFT code", "energy_above_hull_meV_per_atom": 0, "magnetic_order": "none"}, "notes_on_the_results": {"notes": ["Within 1.5 eV of the Fermi level the density of states, per eV and atom and averaged over about 0.1 eV, is highest (0.76) at −1.30 eV. Within 1.5 eV of the Fermi level it is lowest (0.26) at +0.20 eV."]}, "run_times": {"this_property": ["Our DFT code, r²SCAN single point with density of states (13 atoms, 11×11×11 k-mesh, 19×19×19 k-mesh for the density of states): 1.9 min on 16 vCPUs (AMD EPYC)."]}}